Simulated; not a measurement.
{"step": "Mo((CH3)3CN)2(N(CH3)2)2* → Mo(CH3C(CH2)(CH3)N)((CH3)3CN)(N(CH3)2)2* + H*", "covered_by": "Si*, 9 in the cell, or 5.4 a nm²", "face": "Mo(321)", "about": "Part of a network of reactions for the thermal atomic layer deposition of Mo on itself. The slab was cut from the crystal at rev-vdW-DF2's lattice (a = 3.149 Å), and is 8.2 Å thick, with its lowest 45% of atoms held. It has narrow (110) terraces, between close-packed steps. In rev-vdW-DF2's tests of this slab with Cl, CO and an adatom, a finer k-mesh than the energies' moved an energy of adsorption by up to 0.02 eV (0.9%), a wider cell (where the site was the same) by 0.010 eV (0.5%), and more held layers by 0.007 eV (0.4%), where the percentages are of those energies' mean size.", "method": "Plane-wave PAW DFT in our DFT code. rev-vdW-DF2 made the structures and vibrations, from starts that learned potentials proposed, and r²SCAN+rVV10, optB88-vdW and RPBE are single points on those structures. optB88-vdW is close kin to rev-vdW-DF2, so their agreement shows little. RPBE has no dispersion, so it binds large fragments too weakly, to the slab and to each other. A star marks what is adsorbed. Energies are electronic, with no zero-point energy unless they say so. PET-MAD ran with D3 dispersion. The slab is Mo99, with its lowest 45 atoms held, in a cell of 1.67 nm² by 30 Å, with a dipole correction. Its k-mesh is 2×2 shifted for structures and 2×2 shifted for energies, which are extrapolated from a Gaussian smearing of 0.2 eV. Each energy had a search for lower electronic states. rev-vdW-DF2's also tested for a magnet, and the other methods have spin only where it found one. In a bond or a structure the slab's atoms are marked (s) and the layer's (l), and z is from the slab's highest atom under the layer alone. Atoms count as bonded within 1.22 times the sum of their covalent radii plus 0.1 Å, and hollows of different stacking aren't told apart. Wavenumbers are with the slab held still, so by the reduced mass the stretch of a bond to one of its atoms is too low, by up to about half where that atom is much the lighter. The layer is held still too, so the stretch of a heavy atom's bond to one of its light atoms can be several times too low. The layer serves as the surface. Its atoms stay near their places in the lowest arrangement found in which all touch the slab, and none of the slab's moves by over about 1.8 Å. Each energy is taken against that layer alone. Whatever the equation names is added to the whole layer. Whether such a layer would form, or last at a process's temperature, isn't tested here. Each reactant and product is at its lowest found, in a cell of its own with the whole layer.", "the_layer_alone_in_rev-vdW-DF2": {"copies_by_their_bonds": {"Si to 6 Mo": 9}, "contacts_of_bonding_length_between_copies": {"Si–Si": 9}}, "search": "The learned potential PET-MAD began 18 scans and 40 guesses with the bonds half made, and refined the lowest. DFT tried 2 of its lowest paths, and a lower one may exist. Moves between sites are taken to be faster than the step.", "known_errors": ["Against 15 barriers of small molecules on Ru, Rh, Ir and NiAl, derived from measurements (three are those of functionals that match molecular beams, one of them RPBE), the mean absolute error was 0.41 eV (46% of the mean size) in rev-vdW-DF2, 0.50 (55%) in r²SCAN+rVV10, 0.35 (39%) in optB88-vdW and 0.16 (18%) in RPBE. On average rev-vdW-DF2 put the 7 from the gas 0.56 eV (77%) too low, the 5 splittings on the surface 0.29 eV (31%) too low and the 3 recombinations 0.28 eV (22%) too high. In rev-vdW-DF2, 29 differences between them of over 0.2 eV (0.87 on average) were 58% off, and 86% had the right sign. So rev-vdW-DF2 missed our pass mark (0.2 eV and 25%, with differences under 50% off and 85% right in sign). RPBE met it. Trends between faces are barely tested. No measured case had a halogen, a precursor or a large ligand, or was on Mo or a silicide.", "In all 26 whole reactions that were checked against tabulated enthalpies (of metal halides, carbonyls and RuO₄), all four methods put the way from the gaseous precursor to the film too far uphill, by a mean 1.6 to 1.9 eV a molecule (47% to 57% of the mean size). Their spread doesn't show this error, and how it's shared among the steps is unknown.", "That check is of clean faces. Among spectators only two values were checked, water's binding among O on Ru and CO's barrier to burning among O on Rh (with 0.44 of a layer, against the measured 0.5), and the mean absolute error was 0.18 eV (20% of the mean size) in rev-vdW-DF2, 0.33 (37%) in r²SCAN+rVV10, 0.18 (21%) in optB88-vdW and 0.27 (30%) in RPBE. These are too few for a pass.", "A lower arrangement may exist. A fragment that is no step's reactant has seldom had such a start.", "Of 161 random states and tops on covered faces, a search twice as long from another seed found one lower by over 0.1 eV for 29 (18%), by 1.12 eV at most, and only a higher one for 25. It found one for 1 of the 2 that had none.", "In 14 random cases with no spin in the narrower cells, VASP's r²SCAN+rVV10 gave the saddles' heights over their two ends within 0.008 eV of this program's on average (1.0% of their mean size), and 0.04 eV at worst."], "outcome": "The top is a saddle that was converged on DFT's forces, with a negative curvature along its mode. DFT relaxations from its two sides gave the structures before and after it. Those could stop at 0.05 eV/Å, so either may be a shelf and no true minimum.", "top_above_the_reactants_eV": {"covered": {"rev-vdW-DF2": 0.69, "r²SCAN+rVV10": 0.8, "optB88-vdW": 0.76, "RPBE": 0.0, "range": "0.80 eV, 142% of their mean size (0.11 eV without RPBE)"}}, "top_above_the_free_molecule_eV": {"covered": {"rev-vdW-DF2": -2.21, "r²SCAN+rVV10": -2.55, "optB88-vdW": -2.17, "RPBE": 1.16, "range": "3.71 eV, 183% of their mean size (0.38 eV without RPBE)", "signs": "differ, but only by RPBE's"}}, "rates": {"about": "By transition-state theory, at kT/h over the highest in free energy of the top and the two sides, with no tunnelling, diffusion or count of equivalent paths. Where two fragments meet, a constant is per site, and is to be multiplied by both coverages. The adsorbate's atoms vibrate harmonically on a rigid slab, with imaginary modes and those under 50 cm⁻¹ raised to that, which understates the entropy of what is loosely bound. They leave out the layer's own vibrations and the entropy of its arrangements. The products apart have no energy here, so no rise to them is counted.", "°C": [200, 300, 400], "forward": {"rev-vdW-DF2_zero_point_change_to_the_top_eV": -0.21, "rev-vdW-DF2_prefactor_over_the_top_at_300_°C_per_s": "1.8e+14", "log10_rate_constant_per_s": {"rev-vdW-DF2": [9.1, 10.1, 10.8], "r²SCAN+rVV10": [7.9, 9.1, 10.0], "optB88-vdW": [8.3, 9.4, 10.2], "RPBE": [13.0, 13.1, 13.1], "range": [5.1, 4.0, 3.1], "range_without_RPBE": [1.2, 1.0, 0.8]}}, "from_the_gas": {"about": "Of an ideal gas that is trapped at every collision, and then either leaves or takes this step, on 15 sites a nm².", "collisions_per_site_and_s_at_10_Pa": [4500.0, 4100.0, 3700.0], "log10_chance_per_collision": {"rev-vdW-DF2": [0.0, 0.0, 0.0], "r²SCAN+rVV10": [0.0, 0.0, 0.0], "optB88-vdW": [0.0, 0.0, 0.0], "RPBE": [-25.8, -23.4, -21.6], "range": [25.8, 23.4, 21.6], "range_without_RPBE": [0.0, 0.0, 0.0]}}}, "in_rev-vdW-DF2": {"apart": {"Mo((CH3)3CN)2(N(CH3)2)2*": "Mo to 3 Mo and 2 Si; N to 1 Si (×2); N to 1 Mo (×2)"}, "along_the_path": {"before": {"eV_against_the_top_on_the_structures_mesh": -0.63, "parting_C7–H9_Å": 1.11, "bonded": "Mo to 2 Mo and 1 Si; N to 1 Mo (×2); N to 1 Si"}, "top": {"eV_against_the_top_on_the_structures_mesh": 0.0, "parting_C7–H9_Å": 1.55, "bonded": "Mo to 2 Mo and 1 Si; C to 1 Mo; H to 2 Mo; N to 1 Mo (×2); N to 1 Si"}, "after": {"eV_against_the_top_on_the_structures_mesh": -0.41, "parting_C7–H9_Å": 2.27, "bonded": "Mo to 2 Mo and 1 Si; C to 1 Mo; H to 3 Mo; N to 1 Mo (×2); N to 1 Si"}}, "at_the_top": {"bonds_to_the_slab_Å": {"Mo1–Si(l)": [2.78], "Mo1–Mo(s)": [3.0, 3.04], "C7–Mo(s)": [2.36], "H9–Mo(s)": [1.83, 2.15], "N15–Mo(s)": [2.08], "N34–Mo(s)": [2.26], "N43–Si(l)": [1.93]}, "own_bonds_Å": {"C2–C6": 1.53, "C6–C7": 1.54, "C6–C11": 1.54, "Mo1–N15": 1.9, "C6–N15": 1.5, "C16–C20": 1.54, "C20–C21": 1.54, "C20–C25": 1.54, "Mo1–N29": 1.78, "C20–N29": 1.45, "Mo1–N34": 2.07, "C30–N34": 1.48, "N34–C35": 1.48, "Mo1–N43": 2.15, "C39–N43": 1.48, "N43–C44": 1.48}, "bader_charge_e": -1.04, "bader_charges_e": {"Mo1": 1.8, "C2": 0.02, "C6": 0.33, "C7": -0.23, "C11": 0.01, "N15": -1.09, "C16": 0.03, "C20": 0.39, "C21": 0.03, "C25": 0.03, "N29": -1.03, "C30": 0.27, "N34": -1.08, "C35": 0.28, "C39": 0.29, "N43": -1.31, "C44": 0.29}, "work_function_eV": {"the_layer_alone": 4.75, "with_it": 3.44}, "wavenumbers_cm-1": "993i 30 44 53 60 90 98 105 112 122 124 165 168 174 183 184 203 212 220 229 235 249 256 264 279 281 284 288 294 300 306 313 324 352 356 363 370 374 393 465 478 486 495 508 526 534 553 563 625 659 697 782 819 880 893 894 894 895 904 928 935 978 997 1001 1006 1007 1008 1046 1059 1061 1090 1095 1099 1103 1119 1121 1181 1183 1184 1186 1189 1193 1198 1329 1337 1339 1347 1360 1369 1370 1386 1387 1398 1400 1402 1409 1414 1418 1421 1423 1426 1428 1432 1433 1435 1437 1441 1446 1448 1456 1463 1594 2756 2892 2896 2898 2914 2919 2930 2937 2942 2942 2947 2959 2964 2976 2996 3002 3003 3008 3010 3012 3014 3018 3019 3024 3024 3027 3029 3036 3040"}}, "notes": ["In RPBE the reactant lies above the free molecule at this structure, so barriers and rates from that state mean little there."], "doubts": ["Some of these results are doubtful; see the notes after them."], "notes_on_the_results": {"doubts": ["In rev-vdW-DF2 3 of 7 starts of Mo((CH3)3CN)2(N(CH3)2)2* on the clean face didn't stay as they were. The lowest of those became Mo((CH3)3CN)2(N(CH3)2)* + N(CH3)2*, 1.67 eV below the given state, which may be short-lived."]}, "run_times": ["a search for a fragment's layers with the learned potential PET-MAD (139 atoms): 3,934 s on 16 vCPUs (Intel Xeon).", "anneals by molecular dynamics, and relaxations with a learned potential, and not DFT (108 atoms): 83 s on one shared H100.", "relaxations with a learned potential, and not DFT (108 atoms): 2 s on one shared H100.", "rev-vdW-DF2 relaxation of a slab in our DFT code, 2 runs (108 atoms): 119 to 342 s each on 16 vCPUs (AMD EPYC, Intel Xeon).", "rev-vdW-DF2 single point on a slab in our DFT code, with a search for lower electronic states, 4 runs (108 to 155 atoms): 91 to 1,170 s each on 16 vCPUs (AMD EPYC, Intel Xeon).", "a search for a fragment's poses with the learned potential PET-MAD (155 atoms): 2,827 s on 16 vCPUs (AMD EPYC).", "a search for a step's saddles with the learned potential PET-MAD (155 atoms): 1,768 s on 16 vCPUs (Intel Xeon).", "rev-vdW-DF2 search for a saddle and its ends in our DFT code, with the learned potential PET-MAD choosing the steps (155 atoms): 3,810 s on 16 vCPUs (Intel Xeon).", "r²SCAN+rVV10 single point on a slab in our DFT code, with a search for lower electronic states, 2 runs (108 to 155 atoms): 336 to 750 s each on 16 vCPUs (AMD EPYC, Intel Xeon).", "optB88-vdW single point on a slab in our DFT code, with a search for lower electronic states, 2 runs (108 to 155 atoms): 98 to 104 s each on 16 vCPUs (AMD EPYC, Intel Xeon).", "RPBE single point on a slab in our DFT code, with a search for lower electronic states, 2 runs (108 to 155 atoms): 66 to 161 s each on 16 vCPUs (Intel Xeon).", "rev-vdW-DF2 force constants of an adsorbate by finite differences in our DFT code, 8 runs (155 atoms): 1,625 to 6,300 s each on 16 vCPUs (AMD EPYC, Intel Xeon)."]}